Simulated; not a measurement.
{"formula": "Cs2HfF6", "space_group": "P-3m1", "property": "point defect", "of": {"defect": "Hf vacancy"}, "method": {"name": "r²SCAN supercell at one k-point, searched from several starting structures in PBEsol, corrected for its size, and set against HSE06's band edges", "program": "VASP 6.6.1, with our DFT code for the band edges and the permittivity, and pydefect 0.10.1 for the correction"}, "notes": ["Charges from +2 to −4 were calculated, in a supercell of 54 atoms whose images lie 10.0 Å apart. There, at one mean-value k-point, away from Γ, VASP relaxed 37 defect structures with PBEsol, and then, with r²SCAN, the best at each charge that the defect held. A relaxation stops, often at its first step in the second functional, once it is predicted to gain under 4 meV more in the first or 8 meV in the second, and that gain is counted. One that runs out of steps may have up to 50 meV left. The size correction (after Kumagai and Oba) uses a static permittivity of 7.2 to 7.5 by axis.", "The band edges are HSE06's, by our DFT code, 9.6 eV apart. Aligned by the mean electrostatic potential, HSE06's valence-band top lies 1.04 eV below r²SCAN's, and its conduction-band bottom 0.27 eV above r²SCAN's, whose gap is 8.27 eV with the supercell's settings. These values leave out spin–orbit coupling, which narrows the ground state's gap by 0.06 eV. Unless it is said below, a deep level stays put while those edges move, so its depth changes by that edge's shift.", "Each charge's spin was chosen at a k-point that splits degenerate levels, and in PBEsol unless another came close there, so a higher one may be the true one.", "The remaining notes are on the crystal's structure and ground state.", "The gap of a halide in r²SCAN is typically 25 to 35% too narrow, by our tests."], "caution": "Some of these results are doubtful; see the notes after them.", "structure": {"cell": {"a": 6.382, "c": 4.982}, "sites": [["Cs", "2d", "1/3", "2/3", 0.3033], ["Hf", "1a", 0, 0, 0], ["F", "6i", 0.1514, 0.8486, 0.7778]], "relaxed_in": "r²SCAN", "starting_structure": "a measured one from the Crystallography Open Database"}, "values": {"stable_charges": null, "transition_levels": null}, "ground_state": {"method": "r²SCAN", "program": "our DFT code", "energy_above_hull_meV_per_atom": 0, "magnetic_order": "none"}, "notes_on_the_results": {"notes": ["The defect's levels aren't settled, since at a charge of +1, 0 and −1 a run didn't finish or didn't settle.", "The study goes on without counting those runs of the defect, so none of the numbers below is settled. That leaves no calculated state at a charge of +1 and 0, though one there may be stable. It may lie far lower, so any formation energy below may be far too high, and any charge beyond those that were calculated is a guess. As the Fermi level rises through the gap, the defect's charge goes from 0 to −1, then −3, then −4. (0/−1) isn't settled: at a charge of 0, a state that holds its hole may be missing. (−1/−3) isn't settled: it comes out 3.73 eV above the valence-band top and 5.85 eV below the conduction-band bottom, but would move towards the trapped hole's level by as much as that one is too deep, divided by its change of charge. The crossing (−1/−4) doesn't depend on that, and lies 4.51 eV above the valence-band top. (−3/−4) lies 6.08 eV above the valence-band top and 3.49 eV below the conduction-band bottom: its hole traps itself on a pair of F that were 3.48 Å apart. That comes from the closed shell's own orbital, counted from the band edge, which avoids the self-interaction that spreads such a carrier. This level moves with that edge, so HSE06's shift is no part of its depth. It isn't known whether the defect can turn positive.", "At a charge of −4, its 6 nearest F (at first 2.01 Å away) move about 0.6 Å outwards. At a charge of −1, with three unpaired electrons and 99% of the atoms' spin on six F, its 6 nearest F (at first 2.01 Å away) move about 0.25 Å outwards. At a charge of −3 the defect has the trapped hole. It is shared by two F, which close from 3.48 to 2.07 Å and hold 49% of its orbital each.", "Formation energy, not settled: 1.04 eV with the Fermi level in mid-gap (7.70 eV or less at the valence-band top and −16.82 eV at the conduction-band bottom), under the conditions of growth that favour the defect most, with a chemical potential, counted from the element at 0 K, of −17.68 eV for Hf, in equilibrium with F₂ gas at 1000 K and 1 bar and solid CsF from the Materials Project. Under the conditions that favour it least, it costs 17.68 eV more. Where the energy is below zero, the defect would form until it had moved the Fermi level.", "At a charge of −1 the defect can capture an electron from the conduction-band bottom, which frees 5.38 eV. Its luminescence isn't settled, since the run at a charge of −2 with the atoms held didn't finish. This capture is at the level (−1/−2), 4.20 eV above the valence-band top and 5.38 eV below the conduction-band bottom. That isn't among the levels above, since the state at a charge of −2 misses being stable by 0.47 eV where it comes nearest. In that state, with two unpaired electrons and 97% of the atoms' spin on six F, its 6 nearest F (at first 2.01 Å away) move by 0.1 to 0.6 Å outwards.", "At a charge of +2, +1, 0, −1 and −2 at least one starting structure didn't settle, or rearranged the whole cell, and is left out. At a charge of −2 or above, the vacancy's holes can bond the anions around it in many ways. So further starting structures brought those anions together, or moved one towards the empty site. The most promising new structures, if any, were also relaxed in r²SCAN, and count where it finds them clearly lower. A still lower one isn't ruled out. The spin isn't settled, since with one unpaired electron the charge of −1 lies only about 0.01 eV higher than with three.", "The remaining notes are on the crystal's structure and ground state.", "Learned potentials relaxed some other structures of this formula and put them higher, and DFT didn't calculate them, so one may still be lower."], "on_the_method": {"known_error": "This sort of defect wasn't checked systematically, but donors' levels deeper than 0.1 eV were 0.4 eV from measured ones on average, and anion vacancies' 0.6 eV; formation energies were 0.5 eV off for Schottky and Frenkel pairs, nearly all in halides, and a like calculation of neutral oxygen vacancies was 0.8 eV off."}}, "run_times": {"this_property": ["Our DFT code, r²SCAN single point (9 atoms, 60 k-points): 3 s on 4 vCPUs (Intel Xeon Platinum 8488C).", "Our DFT code, HSE06 single point with band energies (9 atoms, 36 k-points, bands at 2 k-points): 36 s on 16 vCPUs (Intel Xeon).", "Our DFT code, r²SCAN single point with band energies (9 atoms, 150 k-points, bands at 4 k-points): 8 s on 4 vCPUs (Intel Xeon 6975P-C).", "Our DFT code, r²SCAN DFPT Γ-point phonons, permittivity and Born charges with their ground state (9 atoms, 60 k-points, further k-points of its own for the field's response): 32 s on 4 vCPUs (AMD EPYC).", "pydefect, finite-size charge corrections, 32 runs: 1 to 3 s each on 4 vCPUs, summing to 70 s.", "Its runs, timed or not, include those on the perfect crystal, and any on an element, but not those behind its hull of competing phases."]}}